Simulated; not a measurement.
{"formula": "NiInNbSe3", "space_group": "P2_1/m", "property": "plasma frequency and Fermi velocity", "method": {"name": "r²SCAN", "program": "The DFT code and BoltzTraP2 26.3.1", "known_error": "In our tests on 28 metals, its plasma frequencies missed the measured ones by 13% in the median and were mostly too high, most of all in the magnets Fe and FeSn, at 1.7 and 2.6 times the measured."}, "notes": ["BoltzTraP2 interpolated the bands from 4365 irreducible k-points. The sums over the Fermi surface are at 300 K, without spin–orbit coupling. The plasma frequency is Drude's, unscreened. All electrons are taken to have one mean free path λ, which isn't calculated. Correlations that make electrons heavier are left out."], "caution": "Some of these results are doubtful; see the notes after them.", "values": {"plasma_frequency_eV": 0.61, "rms_fermi_velocity_1e5_m_per_s": 1.78, "resistivity_times_mean_free_path_1e-16_ohm_m2": 262, "lowest_plasma_frequency_eV": 0.37, "highest_plasma_frequency_eV": 0.89, "resistivity_times_mean_free_path_along_best_axis_1e-16_ohm_m2": 132, "resistivity_times_mean_free_path_along_worst_axis_1e-16_ohm_m2": 571}, "structure": {"cell": {"a": 8.204, "b": 3.608, "c": 9.935, "beta": 111.65}, "sites": [["Ni", "2e", 0.0238, 0.25, 0.1095], ["In", "2e", 0.4625, 0.25, 0.7893], ["Nb", "2e", 0.9641, 0.25, 0.6846], ["Se", "2e", 0.1761, 0.25, 0.9424], ["Se", "2e", 0.2661, 0.25, 0.3306], ["Se", "2e", 0.8323, 0.25, 0.3853]], "relaxed_in": "r²SCAN", "starting_structure": "a calculated one from the Alexandria database"}, "ground_state": {"method": "r²SCAN", "program": "dft", "energy_above_hull_meV_per_atom": 78, "magnetic_order": "none"}, "notes_on_the_results": {"notes": ["The plasma frequency is 0.89 eV along b, 0.41 at 9° from c and 0.37 at 9° from the normal to the bc plane, with a root mean square of 0.61. On their own k-mesh, these sums have 0.10 states per eV and atom at the Fermi level.", "The resistivity times λ is 132 × 10⁻¹⁶ Ω m² along b, 470 at 2° from [10−1] and 571 at 14° from [101], with a harmonic mean of 262.", "In this method it has few carriers, whose number rests on a slight overlap of the bands, so these figures are only rough.", "The remaining notes are on the crystal's structure and ground state.", "The ground state's bands, in r²SCAN, touch or overlap only slightly, and that functional can close a real gap."]}, "run_times": {"this_property": ["r²SCAN single point with band energies, 12 runs (12 atoms, 168 k-points): from 15 s (bands at 320 k-points) to 2.1 min (bands at 1,455 k-points) on 16 vCPUs, summing to 9.7 min.", "BoltzTraP2, band interpolation and Boltzmann transport, 4 runs (12 atoms, 4 bands): from 2 s (78 irreducible k-points) to 10 s (1,534 irreducible k-points) on 4 vCPUs (AMD EPYC), summing to 19 s.", "BoltzTraP2, band interpolation and Boltzmann transport (12 atoms, 4 bands, 4,365 irreducible k-points): 36 s on 32 vCPUs (AMD EPYC).", "Together these used 2.9 vCPU-hours."]}}